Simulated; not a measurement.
{"formula": "CuGaSe2", "space_group": "I-42d", "property": "point defect", "of": {"defect": "Ga on Se's site"}, "method": {"name": "HSE06 supercell at one k-point, with the atoms relaxed from where r²SCAN left them after a search in PBEsol, and corrected for its size, with r²SCAN's changes of energy in a larger supercell of 128 atoms", "program": "VASP 6.6.1, with our DFT code for the band gap and the permittivities, and pydefect 0.10.1 for the correction", "known_error": "This sort of defect wasn't checked systematically, but donors' levels deeper than 0.1 eV were 0.3 eV from measured ones on average, and anion vacancies' 0.5 eV; those tests had no larger supercell and no relaxation in the hybrid."}, "notes": ["Charges from +3 to −3 were calculated, in a supercell of 48 atoms whose images lie 10.5 Å apart. There, at one mean-value k-point, away from Γ, VASP relaxed 38 defect structures with PBEsol, and then, with r²SCAN, the best at each charge that the defect held. A relaxation stops, often at its first step in the second functional, once it is predicted to gain under 4 meV more in the first or 8 meV in the second, and that gain is counted. One that runs out of steps may have up to 50 meV left. The size correction (after Kumagai and Oba) uses a static permittivity of 11.7 to 12.5 by axis.", "Only the nearest neighbours are listed, so longer bonds may be left out.", "The remaining notes are on the crystal's structure and ground state.", "r²SCAN puts Cu's and Ag's filled d levels too high, so such a compound's gap is typically 0.6 to 1.1 eV too narrow, and can close."], "caution": "Some of these results are doubtful; see the notes after them.", "values": {"host_band_gap_eV": 1.42, "stable_charges": [0, -1], "further_charges_may_be_stable": true, "transition_levels": [{"charges": "0/-1", "above_valence_band_eV": 1.14, "below_conduction_band_eV": 0.28}]}, "structure": {"cell": {"a": 5.608, "c": 11.099}, "sites": [["Cu", "4a", 0, 0, 0], ["Ga", "4b", 0, 0, 0.5], ["Se", "8d", 0.2464, 0.25, 0.125]], "relaxed_in": "r²SCAN", "starting_structure": "a measured one from the Crystallography Open Database"}, "ground_state": {"method": "r²SCAN", "program": "our DFT code", "energy_above_hull_meV_per_atom": 0, "magnetic_order": "none"}, "notes_on_the_results": {"notes": ["VASP then relaxed the perfect cell and seven of the defect's structures in HSE06, on the same lattice. The perfect cell's atoms moved by up to 0.03 Å, which gained 0.07 eV, and the defect's structures were given the same moves beforehand. The valence-band top is the perfect cell's highest level, moved by r²SCAN's step from its k-point to the true top. The gap of 1.42 eV is HSE06's by our DFT code on r²SCAN's structure, plus the 0.07 eV by which relaxing widened it at the cell's k-point.", "A charge of +1 isn't counted, since its last carriers may belong to the host, and stay near the defect only in so small a cell. But it may be a real state of the defect.", "With r²SCAN, VASP also relaxed the states that are stable or nearly so in a larger supercell, of 128 atoms whose images lie 15.8 Å apart, and corrected them likewise. That changed their energies by +0.02 eV at 0 and −0.02 eV at −1. HSE06 wasn't run in that cell, and its energies at those charges are given the same changes.", "As the Fermi level rises through the gap, the defect's charge seems to go from +1 to 0, then −1. (+1/0) isn't settled, and came out 0.69 eV above the valence-band top and 0.73 eV below the conduction-band bottom. (0/−1) lies 1.14 eV above the valence-band top and 0.28 eV below the conduction-band bottom.", "Counting from the valence-band top, the study from r²SCAN's energies, in HSE06's gap of 1.35 eV on r²SCAN's structure, has (0/−1) at 1.08 eV.", "At a charge of −1, it has 2 Cu at 2.38 to 2.59 Å and 2 Ga at 2.46 Å, where Se had 2 Cu at 2.42 Å and 2 Ga at 2.42 Å, and lies 0.4 Å off the site. At a charge of 0, with one unpaired electron and 43% of the atoms' spin on one Ga and one Cu, it has 2 Ga at 2.46 Å and 2 Cu at 2.49 to 2.69 Å, where Se had 2 Cu at 2.42 Å and 2 Ga at 2.42 Å. At a charge of +1, it has 2 Ga at 2.50 Å and 2 Cu at 2.70 Å, where Se had 2 Cu at 2.42 Å and 2 Ga at 2.42 Å.", "At a charge of +3 it can rearrange, but the best such structure that was found misses being stable by 0.47 eV where it comes nearest: it has 2 Cu at 2.46 to 2.49 Å, where Se had 2 Cu at 2.42 Å and 2 Ga at 2.42 Å, and lies 0.9 Å off the site.", "The defect's own relaxation in HSE06 gained 0.58 eV at +3, 0.11 eV at +2, 0.08 eV at +1, 0.04 eV at 0, 0.02 eV at −1, 0.01 eV at −2 and 0.02 eV at −3.", "The following capture's numbers are only for information, and aren't settled, since one of its two states isn't counted as stable. At a charge of +1 the defect can capture an electron from the conduction-band bottom, which frees 0.73 eV. The atoms then move, by 3.1 amu^½ Å in mass-weighted distance, and give 0.24 eV to phonons, so the emission peaks at 0.49 eV. Of that relaxation, 0.04 eV is the correction for the cell's size, mostly for the ions' polarisation beyond it. The motion and its forces are only those within the cell. By the forces that set off that motion, the phonons' mean energy is 19 meV, and so the Huang–Rhys factor is 12. That makes the band 0.16 eV wide at half its height in the cold, and 0.27 eV at 300 K. The two states' parabolas cross 0.25 eV up, which is the classical barrier to capture without light. Any error in HSE06's gap passes into these energies."]}, "run_times": {"this_property": ["Our DFT code, r²SCAN single point (8 atoms, 75 k-points): 12 s on 4 vCPUs (Intel Xeon).", "Our DFT code, HSE06 single point with band energies (8 atoms, 5×5×5 k-mesh, bands at 1 k-point): 2.5 min on 16 vCPUs (Intel Xeon).", "Our DFT code, r²SCAN single point with band energies (8 atoms, 5×5×5 k-mesh, bands at 4 k-points): 17 s on 4 vCPUs (Intel Xeon).", "Our DFT code, r²SCAN DFPT Γ-point phonons, permittivity and Born charges with their ground state (8 atoms, 245 k-points, 245-point k-mesh for the density and further k-points of its own for the field's response): 2.4 min on 16 vCPUs (Intel Xeon).", "pydefect, finite-size charge corrections, 49 runs: 1 to 3 s each on 4 vCPUs, summing to 1.9 min.", "Its runs, timed or not, include those on the perfect crystal, and the semilocal search for the defect's structures."]}}